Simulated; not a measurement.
{"formula": "BaCa2LaCu", "space_group": "P4/mmm", "property": "Bader charges", "method": {"name": "r²SCAN, with Bader's analysis of the density", "program": "our DFT code", "known_error": "In our tests on over 100 crystals, our DFT code's and VASP's mean charges of an element differed by 0.01 e in the median, and by about 0.3 e at most, in perchlorates, where our DFT code's match a calculation with all the electrons."}, "notes": ["A Bader charge is not an oxidation state: in a salt it's usually smaller, and in an alloy it also counts how the atoms share the space.", "Our own script averages the atoms' charges, and gives any maximum of the density on a bond between two like atoms of a non-metal or metalloid to those atoms.", "Electrons between the atoms, as in an electride, count as an atom's unless the density has a maximum there."], "values": {"mean_charges_e": {"Ba": 0.59, "Ca": 1.1, "La": -0.16, "Cu": -2.62}, "mean_basin_volumes_Å3": {"Ba": 44.2, "Ca": 22.5, "La": 55.2, "Cu": 53.5}}, "structure": {"cell": {"a": 5.939, "c": 5.615}, "sites": [["Ba", "1a", 0, 0, 0], ["Ca", "2e", 0, 0.5, 0.5], ["La", "1c", 0.5, 0.5, 0], ["Cu", "1d", 0.5, 0.5, 0.5]], "relaxed_in": "r²SCAN", "starting_structure": "a calculated one from the Alexandria database"}, "ground_state": {"method": "r²SCAN", "program": "our DFT code", "energy_above_hull_meV_per_atom": 93, "magnetic_order": "none"}, "run_times": {"this_property": ["Our DFT code, r²SCAN single point with Bader charges (5 atoms, 432 k-points): 47 s on 4 vCPUs (Intel Xeon)."]}}